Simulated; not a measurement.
{"material": "amorphous Si₆₈N₂₅H₇ at 2.479 g/cm³", "family": "covalent amorphous films", "design": {"base": "Si", "second": "N", "second_percent": 25, "third": "H", "third_percent": 7, "fourth": null, "fourth_percent": 0, "packing": 98}, "nominal_atomic_percent": {"H": 7.0, "N": 25.0, "Si": 68.0}, "method": "One cell of this glass, which learned potentials quenched from the melt and DFT then relaxed. One cell's values scatter about the glass's. Springs hindered gas molecules from forming while it was hot, and where there is Si they also hinder any O from bonding to C or H. The density is an input. So fast a quench leaves far more dangling bonds than a real film has, and the composition may really crystallise or unmix. VASP then calculated the cells in r²SCAN+rVV10 at one k-point, without spin. A cell counts as relaxed if no force is over 0.15 eV/Å. A learned potential proposes how the ions follow a strain or a field, and directions in which it slides are pinned. That can leave one cell's modulus a fifth too high. The moduli are Voigt's averages, an upper bound. Neighbours are counted within 0.4 Å of the sum of their covalent radii but not across four-membered rings, and their means are over the atoms other than hydrogen. The mean bond length averages each kind of bond's median, and leaves out bonds to hydrogen. The formation energy is from the elements' crystals and molecules, whose runs had their own cutoff and k-meshes, with no correction. The electrons' responses are plain r²SCAN's. The spectrum is of independent electrons on a finer mesh, with the empty bands raised by HSE06's shift. The index is at 633 nm, from ε∞ in a finite field, with that spectrum's dispersion. A defect's absorption can pull a cell's index below √ε∞.", "check_against_measurements": {"summary": "Against measurements on deposited films, at their measured densities, this method's mean error, and its root-mean-square error in a change, were: Young's modulus 15% high and 31% (9 cases, and 4 with no value); index 31% high and 76% (10 cases, and 7 with no value); dielectric constant κ 4% low and 23% (13 cases, and 1 with no value). Over amorphous materials of all sorts, they were 1% high and 2% for 50 bond lengths, and 1% high and 13% for 53 coordination numbers. The index did no better than predicting no change. No formation energy or thermal conductivity was compared.", "properties": {"Young's modulus": {"bar": "missed, with an error in a change of 31%, against a bar of 22% and 143% for predicting no change", "least_change_taken_as_resolved": "37%"}, "dielectric constant κ": {"bar": "missed, with an error in a change of 23%, against a bar of 15% and 40% for predicting no change", "least_change_taken_as_resolved": "27%"}, "mean bond length": {"bar": "missed, with an error in a change of 2.7% among films, against a bar of 2% and 22% for predicting no change", "least_change_taken_as_resolved": "4%"}, "mean coordination number": {"bar": "missed, with an error in a change of 13% (15% among films), against a bar of 10% and 69% for predicting no change", "least_change_taken_as_resolved": "17%"}}, "failed": {"refractive index": "an error in a change of 76%, against a bar of 3.5% and 18% for predicting no change"}}, "atoms_in_the_cell": {"H": 7, "N": 27, "Si": 73}, "density_g_per_cm3": 2.479, "youngs_modulus_gpa": 134.265, "mean_coordination": 3.72, "mean_bond_length_angstrom": 2.09, "formation_energy_ev_per_atom": -0.285, "pressure_gpa": 0.435, "bulk_modulus_gpa": 91.089, "shear_modulus_gpa": 53.52, "electronic_dielectric_constant": 10.705, "hse06_gap_between_levels_at_gamma_ev": 0.739, "failures": [], "structure_from_the_learned_potential": {"cubic_cell_side_angstrom": 11.772, "positions_angstrom": {"H": [[5.402, 9.344, 10.531], [10.229, 11.463, 2.003], [8.079, 8.227, 11.58], [11.323, 1.177, 8.983], [0.297, 9.0, 1.601], [11.656, 7.485, 4.057], [8.714, 9.778, 1.626]], "N": [[8.85, 9.023, 9.139], [2.705, 1.374, 6.813], [2.791, 10.074, 6.879], [0.8, 6.569, 8.488], [0.331, 9.962, 4.169], [9.56, 10.545, 6.946], [11.482, 9.885, 8.961], [7.743, 11.027, 5.039], [7.473, 8.689, 6.658], [9.651, 7.38, 1.903], [1.843, 11.655, 8.962], [10.397, 9.098, 11.45], [7.119, 11.039, 8.3], [10.202, 0.262, 4.528], [11.483, 8.564, 6.484], [1.03, 10.441, 11.327], [0.36, 11.392, 6.553], [3.65, 2.004, 9.477], [9.44, 11.489, 10.042], [3.375, 0.072, 11.377], [5.185, 10.843, 6.106], [1.07, 7.645, 11.254], [2.385, 8.943, 9.307], [4.959, 8.373, 8.159], [4.408, 11.018, 8.864], [5.435, 1.47, 7.487], [9.447, 8.668, 4.463]], "Si": [[5.338, 1.812, 2.238], [9.789, 0.814, 2.889], [3.786, 9.924, 5.462], [0.292, 9.031, 0.14], [4.857, 11.406, 2.928], [2.92, 4.617, 5.567], [0.086, 3.566, 6.635], [8.334, 2.242, 9.167], [9.928, 5.584, 7.88], [1.819, 11.768, 0.37], [3.665, 6.107, 3.945], [1.222, 6.602, 0.878], [9.089, 0.024, 5.802], [7.081, 4.324, 3.119], [6.199, 4.327, 11.156], [5.672, 8.111, 9.753], [4.08, 3.653, 1.173], [6.137, 11.677, 4.916], [1.949, 11.614, 7.219], [10.072, 9.907, 9.953], [1.824, 7.339, 9.695], [7.731, 0.04, 9.779], [8.829, 7.35, 3.473], [0.068, 11.569, 4.817], [4.863, 7.843, 4.909], [3.651, 9.521, 8.289], [9.24, 8.654, 0.85], [6.172, 5.297, 7.227], [10.813, 6.088, 1.526], [11.198, 10.088, 7.268], [8.933, 5.756, 9.938], [2.563, 11.587, 2.577], [8.474, 2.019, 6.832], [11.635, 6.954, 7.059], [4.605, 7.618, 1.272], [0.617, 5.404, 5.327], [3.927, 2.264, 7.789], [6.648, 8.315, 3.446], [3.349, 0.323, 9.69], [7.92, 9.298, 5.045], [6.018, 7.715, 6.904], [7.317, 4.352, 9.11], [7.946, 7.808, 9.924], [5.007, 6.388, 11.091], [4.908, 0.705, 0.21], [6.292, 1.98, 6.032], [9.537, 3.978, 6.25], [5.549, 11.515, 7.688], [0.211, 3.852, 10.857], [6.853, 11.273, 0.149], [7.648, 1.271, 1.638], [0.11, 1.74, 0.062], [11.173, 4.657, 3.312], [1.329, 1.406, 3.715], [5.861, 9.639, 1.662], [2.167, 4.63, 0.1], [4.698, 2.602, 10.765], [9.898, 4.627, 11.757], [2.544, 7.627, 2.547], [8.19, 9.803, 7.744], [5.706, 4.053, 5.187], [0.244, 4.825, 8.658], [3.233, 5.517, 9.923], [11.143, 8.664, 4.772], [3.928, 4.641, 7.711], [7.896, 3.528, 0.932], [10.316, 1.24, 10.084], [9.044, 5.081, 4.196], [2.018, 9.698, 3.705], [5.188, 5.509, 2.312], [1.245, 10.219, 9.641], [11.44, 2.43, 2.368], [1.933, 2.474, 5.679]]}}, "structure_relaxed_by_dft": {"cubic_cell_side_angstrom": 11.772, "positions_angstrom": {"H": [[5.388, 9.319, 10.544], [10.287, 11.461, 1.959], [8.016, 8.227, 11.623], [11.396, 1.262, 9.026], [0.268, 9.045, 1.634], [11.664, 7.465, 4.017], [8.682, 9.749, 1.638]], "N": [[8.848, 9.033, 9.152], [2.694, 1.401, 6.819], [2.811, 10.084, 6.88], [0.748, 6.593, 8.518], [0.338, 9.964, 4.145], [9.565, 10.531, 6.93], [11.498, 9.866, 8.946], [7.744, 11.028, 5.026], [7.461, 8.702, 6.66], [9.647, 7.371, 1.905], [1.86, 11.649, 8.962], [10.384, 9.118, 11.454], [7.136, 11.054, 8.308], [10.205, 0.24, 4.515], [11.497, 8.561, 6.452], [1.034, 10.457, 11.326], [0.375, 11.383, 6.542], [3.664, 2.003, 9.483], [9.478, 11.497, 10.014], [3.391, 0.055, 11.392], [5.194, 10.838, 6.134], [1.044, 7.674, 11.263], [2.396, 8.927, 9.307], [4.976, 8.364, 8.157], [4.414, 11.016, 8.866], [5.441, 1.479, 7.489], [9.448, 8.651, 4.455]], "Si": [[5.39, 1.775, 2.222], [9.811, 0.79, 2.872], [3.814, 9.912, 5.466], [0.279, 9.067, 0.163], [4.853, 11.383, 2.945], [2.854, 4.699, 5.566], [0.028, 3.534, 6.678], [8.365, 2.252, 9.177], [9.832, 5.68, 7.827], [1.824, 0.023, 0.359], [3.672, 6.085, 3.946], [1.2, 6.635, 0.898], [9.091, 0.03, 5.801], [7.067, 4.309, 3.08], [6.228, 4.284, 11.081], [5.679, 8.095, 9.747], [4.023, 3.644, 1.161], [6.125, 11.661, 4.932], [1.959, 11.624, 7.216], [10.092, 9.908, 9.941], [1.795, 7.342, 9.713], [7.76, 0.036, 9.791], [8.816, 7.322, 3.478], [0.085, 11.574, 4.806], [4.882, 7.818, 4.896], [3.661, 9.517, 8.293], [9.241, 8.646, 0.85], [6.188, 5.278, 7.217], [10.811, 6.074, 1.549], [11.206, 10.079, 7.25], [9.014, 5.776, 9.949], [2.553, 11.605, 2.58], [8.495, 2.009, 6.842], [11.604, 6.955, 7.056], [4.562, 7.613, 1.255], [0.567, 5.391, 5.373], [3.934, 2.278, 7.794], [6.651, 8.3, 3.437], [3.36, 0.32, 9.698], [7.922, 9.295, 5.043], [6.03, 7.693, 6.897], [7.376, 4.379, 9.103], [7.971, 7.797, 9.927], [5.029, 6.366, 11.081], [4.947, 0.707, 0.2], [6.323, 1.976, 6.04], [9.515, 3.981, 6.252], [5.562, 11.526, 7.707], [0.192, 3.873, 10.852], [6.861, 11.218, 0.137], [7.673, 1.237, 1.619], [0.103, 1.756, 0.074], [11.171, 4.65, 3.342], [1.352, 1.43, 3.726], [5.85, 9.616, 1.649], [2.121, 4.66, 0.132], [4.655, 2.619, 10.817], [9.892, 4.624, 0.009], [2.537, 7.628, 2.56], [8.196, 9.808, 7.748], [5.681, 4.015, 5.171], [0.121, 4.864, 8.658], [3.236, 5.528, 9.936], [11.155, 8.654, 4.736], [3.913, 4.65, 7.697], [7.896, 3.49, 0.906], [10.349, 1.243, 10.092], [9.021, 5.044, 4.177], [2.027, 9.705, 3.691], [5.186, 5.521, 2.293], [1.258, 10.216, 9.638], [11.444, 2.433, 2.389], [1.912, 2.519, 5.696]]}}, "run_times": ["melt and quenches on learned NEPs in LAMMPS, and an anneal on PET-MAD-S 1.6, 6 runs (106 to 107 atoms): 5,293 to 6,937 s each on 4 vCPUs (AMD EPYC).", "r²SCAN+rVV10 relaxation in VASP, 6 runs (106 to 107 atoms): 429 to 1,728 s each on 16 vCPUs (AMD EPYC, Intel Xeon).", "r²SCAN response to a field in VASP, 4 runs (106 to 107 atoms): 1,266 to 2,495 s each on 16 vCPUs (AMD EPYC, Intel Xeon).", "r²SCAN+rVV10 force constants in VASP, 4 runs (106 to 107 atoms): 519 to 726 s each on 16 vCPUs (AMD EPYC, Intel Xeon).", "r²SCAN+rVV10 elastic constants in VASP, 6 runs (106 to 107 atoms): 1,102 to 1,652 s each on 16 vCPUs (AMD EPYC, Intel Xeon).", "HSE06 levels in VASP, 4 runs (106 to 107 atoms): 129 to 145 s each on 16 vCPUs (AMD EPYC).", "r²SCAN optical spectrum in VASP, 4 runs (106 to 107 atoms): 327 to 872 s each on 16 vCPUs (AMD EPYC, Intel Xeon)."]}